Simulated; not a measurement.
{"material": "amorphous SiO₂/largely crystalline HfO₂ with an oxide layer of 75% Li and 25% Ba", "family": "dipole layers between amorphous silica and largely crystalline hafnia", "design": {"dopant": "Li", "codopant": "Ba", "share": 25}, "added_cations_1e14_per_cm2": {"Ba": 1.81, "Li": 5.44}, "method": "Learned potentials made this structure. NEP89 quenched the two films, and PET-MAD relaxed them, and then, with every mass set to 25 u, melted the middle of the stack at 5000 K, held it at 3200 K for 4.5 ps, cooled it to 1400 K in 9 ps and then to 100 K, and relaxed it. r²SCAN at 500 eV (PAW, Γ point, dipole correction) then relaxed it for up to 12 steps, towards 0.12 eV/Å. Atoms tagged 0 stayed where the potentials put them, and those tagged 2 moved as one body. The undoped stacks' and crystalline oxides' values were calculated beforehand in the DFT code, with the same PAW files. A threshold shift is the vacuum step of a blank, which is the same stack with a layer of HfO₂, less this stack's.", "check_against_measurements": "This method missed its check: for six elements, differences between mean shifts were 0.32 V off, where 0.25 was allowed and predicting no change gives 0.44. That supports a large change's direction, and not its size. The other quantities are unchecked. No measured shift was compared for Ba. No measured shift was compared for Li.", "limits": "There is no silicon channel, gate metal or fixed charge, and the layer was put at the interface by hand. The potentials have no explicit long-range electrostatics. PET-MAD's energies favour large dipoles more than r²SCAN's do, so it probably exaggerates differences between layers. The slab's free faces can set its gap. The melt's height is fixed by an assumed volume for each oxide, which the added thickness mostly repeats.", "note": "This is one small glass. Its step scatters from glass to glass by 0.6 to 1.2 V, depending on the layer, so only the mean of many is a prediction. A state's shares are as the DFT code divides it among the atoms, and another division would give other shares.", "zero_of_the_shifts": "The blank only adds HfO₂ to HfO₂, which should shift nothing, yet its vacuum step lies 0.26 ± 0.05 V from that of the stack with no layer, for an unknown cause. So the zero of these shifts is unsure by about that much, and those from the blank were mostly more negative than the measured ones.", "threshold_shift_of_all_cells_V": {"mean": -1.077, "standard_error": 0.077, "cells": 126, "mean_from_the_stack_with_no_layer": -0.805}, "r2SCAN": {"vacuum_step_hafnia_less_silica_eV": -0.979, "slab_gap_eV": 4.172, "highest_filled_state_shares": {"O": 0.92, "Si": 0.0, "Hf": 0.04, "Li": 0.02, "Ba": 0.02}, "lowest_empty_state_shares": {"O": 0.4, "Si": 0.0, "Hf": 0.6, "Li": 0.0, "Ba": 0.0}, "threshold_shift_V": -0.483, "largest_force_left_eV_per_angstrom": 0.053, "dopants": {"Ba": {"effective_coordination_number": 4.46, "oxygen_bond_angstrom": 2.668, "share_of_its_oxygens_on_Si": 0.64, "share_of_its_oxygens_on_Hf": 0.36}, "Li": {"effective_coordination_number": 3.33, "oxygen_bond_angstrom": 1.953, "share_of_its_oxygens_on_Si": 0.55, "share_of_its_oxygens_on_Hf": 0.55}}, "Si_O_Si_bridges": 44, "oxygens_on_one_Si": 8, "O_O_bonds": 0}, "structure_from_the_learned_potentials": {"cell_angstrom": [10.5, 10.5, 28.0], "elements": "O Si O O O O O O O O O O O Si Si Si O O Si Si O O O O Si Si O Si Si O Si O Si O O O O Si O Si Si O O O Si O O O O O Si O O O O O O O Si O Si O Si O O Si Si Si Si O O O Hf O O Hf Hf O O O O O O O O O O O O Hf O O O Hf O Hf O O O O O O Hf O Hf O O Hf Hf Hf O O Hf O O O Hf Hf O O O O Hf O Hf Hf O Hf O Hf O Hf O O Hf Hf O O O Hf O O O Hf Li Li O Li Li O Li O Ba O Li O Ba", "tags": "0110011100010000110011011111000110010011100000101001011000011110001100111112112222211121222111121121222111221121222211221121212211222112221112121111111111111", "positions_angstrom": [[9.02, 7.674, 6.116], [8.038, 6.749, 13.859], [3.154, 7.444, 10.882], [6.569, 7.898, 8.725], [5.704, 0.952, 7.767], [4.075, 7.44, 15.398], [6.676, 6.584, 12.867], [2.289, 1.586, 10.054], [7.184, 9.766, 6.178], [5.627, 4.313, 5.549], [6.888, 3.154, 7.434], [0.753, 3.206, 11.887], [9.786, 10.264, 6.075], [10.114, 6.482, 6.454], [3.222, 9.884, 6.396], [6.782, 3.162, 5.806], [9.133, 7.624, 12.956], [2.192, 6.82, 13.319], [4.653, 4.762, 6.815], [9.652, 3.538, 6.09], [5.692, 6.088, 10.428], [0.555, 7.57, 10.661], [3.261, 10.345, 7.948], [5.676, 2.679, 9.828], [5.832, 5.566, 11.945], [1.93, 7.816, 9.823], [2.054, 9.449, 9.847], [9.688, 7.187, 11.489], [9.175, 4.836, 8.712], [6.327, 1.685, 5.315], [5.993, 0.391, 6.243], [7.011, 9.861, 10.443], [3.658, 0.505, 13.119], [0.166, 2.249, 5.948], [3.303, 5.57, 6.391], [9.921, 5.584, 11.803], [5.41, 5.811, 7.781], [2.508, 6.942, 6.808], [4.596, 0.124, 11.74], [6.83, 2.809, 10.974], [7.75, 8.748, 9.48], [2.224, 7.022, 8.4], [3.272, 8.268, 6.315], [9.987, 6.098, 8.046], [8.67, 9.215, 6.606], [1.891, 0.118, 5.774], [8.554, 7.707, 10.437], [4.352, 3.371, 7.652], [6.785, 1.5, 11.96], [10.084, 5.055, 5.643], [0.534, 0.724, 6.478], [10.395, 4.362, 9.694], [1.067, 7.062, 6.096], [0.063, 0.813, 11.32], [6.42, 4.051, 12.0], [8.748, 9.251, 8.228], [8.274, 3.358, 5.234], [9.363, 3.619, 7.673], [5.638, 2.512, 8.24], [2.463, 1.503, 12.632], [6.272, 10.434, 11.844], [4.292, 5.539, 12.49], [0.534, 4.611, 11.118], [4.597, 10.316, 5.675], [0.81, 0.624, 8.107], [6.348, 6.304, 8.981], [1.348, 1.696, 11.465], [2.897, 6.263, 12.022], [2.168, 0.381, 8.997], [7.698, 5.417, 8.976], [6.502, 9.668, 13.198], [2.023, 5.23, 11.13], [0.034, 7.432, 17.386], [8.462, 5.296, 14.337], [5.984, 4.007, 16.73], [2.093, 0.759, 22.333], [2.147, 9.609, 18.469], [0.38, 5.793, 18.514], [3.842, 7.157, 22.765], [3.842, 9.964, 22.706], [7.34, 9.966, 22.713], [7.344, 1.908, 22.764], [3.842, 4.715, 22.711], [7.492, 1.767, 15.196], [7.267, 3.833, 19.079], [4.048, 6.298, 19.351], [9.082, 4.762, 20.757], [3.608, 5.348, 17.159], [9.091, 7.483, 20.95], [9.091, 0.761, 22.336], [5.591, 10.01, 20.752], [2.944, 9.558, 13.381], [4.408, 1.15, 14.356], [5.552, 10.391, 18.556], [0.267, 8.716, 19.093], [2.092, 6.009, 22.338], [8.882, 3.541, 16.926], [4.032, 8.876, 19.038], [9.081, 10.01, 20.752], [9.161, 9.027, 17.092], [7.34, 4.717, 22.719], [5.591, 4.761, 20.756], [5.593, 0.76, 22.337], [3.605, 3.591, 19.092], [5.37, 4.77, 18.532], [0.693, 7.493, 15.582], [3.842, 1.905, 22.763], [0.343, 3.346, 21.238], [2.038, 2.199, 18.378], [2.384, 5.471, 18.781], [2.09, 4.757, 20.755], [5.396, 1.293, 17.205], [3.844, 8.595, 21.235], [2.093, 2.231, 20.946], [5.592, 7.482, 20.952], [2.09, 10.006, 20.75], [4.216, 7.46, 17.43], [9.238, 4.53, 18.547], [0.34, 9.965, 22.703], [0.343, 7.157, 22.763], [5.665, 9.045, 17.028], [2.585, 9.566, 16.504], [0.343, 8.594, 21.234], [3.386, 0.736, 18.689], [7.342, 3.351, 21.24], [9.229, 10.262, 18.684], [7.344, 7.159, 22.766], [3.843, 3.346, 21.237], [0.426, 3.37, 19.113], [7.138, 2.364, 16.97], [0.344, 1.906, 22.762], [9.091, 6.012, 22.341], [5.594, 2.233, 20.952], [8.708, 6.333, 17.487], [7.39, 7.936, 17.161], [5.593, 6.01, 22.341], [9.092, 2.234, 20.949], [0.341, 4.716, 22.709], [7.394, 8.915, 19.063], [2.384, 8.238, 14.832], [2.382, 2.523, 16.57], [2.092, 7.48, 20.948], [7.639, 0.926, 18.428], [7.342, 8.6, 21.238], [7.872, 5.054, 16.069], [5.806, 8.233, 14.233], [2.151, 7.456, 17.922], [6.248, 0.586, 14.54], [3.35, 9.211, 11.459], [6.042, 6.535, 17.762], [9.437, 1.569, 10.059], [7.447, 7.592, 15.135], [3.917, 3.844, 15.067], [8.293, 2.968, 10.434], [3.686, 0.854, 16.204], [0.614, 0.64, 18.372], [8.907, 2.923, 13.529]]}, "structure_after_r2SCAN": {"cell_angstrom": [10.5, 10.5, 28.0], "elements": "O Si O O O O O O O O O O O Si Si Si O O Si Si O O O O Si Si O Si Si O Si O Si O O O O Si O Si Si O O O Si O O O O O Si O O O O O O O Si O Si O Si O O Si Si Si Si O O O Hf O O Hf Hf O O O O O O O O O O O O Hf O O O Hf O Hf O O O O O O Hf O Hf O O Hf Hf Hf O O Hf O O O Hf Hf O O O O Hf O Hf Hf O Hf O Hf O Hf O O Hf Hf O O O Hf O O O Hf Li Li O Li Li O Li O Ba O Li O Ba", "tags": "0110011100010000110011011111000110010011100000101001011000011110001100111112112222211121222111121121222111221121222211221121212211222112221112121111111111111", "positions_angstrom": [[9.02, 7.674, 6.116], [8.185, 6.666, 13.752], [3.279, 7.474, 10.799], [6.569, 7.898, 8.725], [5.704, 0.952, 7.767], [4.355, 7.404, 15.187], [6.786, 6.524, 12.811], [2.346, 1.614, 10.008], [7.184, 9.766, 6.178], [5.627, 4.313, 5.549], [6.888, 3.154, 7.434], [0.96, 3.286, 11.839], [9.786, 10.264, 6.075], [10.114, 6.482, 6.454], [3.222, 9.884, 6.396], [6.782, 3.162, 5.806], [9.237, 7.611, 12.885], [2.294, 6.832, 13.176], [4.653, 4.762, 6.815], [9.652, 3.538, 6.09], [5.709, 6.068, 10.419], [0.627, 7.618, 10.63], [3.261, 10.345, 7.948], [5.729, 2.662, 9.828], [5.909, 5.52, 11.914], [2.0, 7.84, 9.809], [2.094, 9.476, 9.863], [9.773, 7.186, 11.422], [9.175, 4.836, 8.712], [6.327, 1.685, 5.315], [5.993, 0.391, 6.243], [7.104, 9.864, 10.398], [3.822, 0.51, 13.02], [0.166, 2.249, 5.948], [3.303, 5.57, 6.391], [10.042, 5.595, 11.715], [5.41, 5.811, 7.781], [2.508, 6.942, 6.808], [4.732, 0.159, 11.629], [6.917, 2.788, 10.947], [7.783, 8.721, 9.462], [2.224, 7.022, 8.4], [3.272, 8.268, 6.315], [9.987, 6.098, 8.046], [8.67, 9.215, 6.606], [1.891, 0.118, 5.774], [8.61, 7.67, 10.384], [4.352, 3.371, 7.652], [6.943, 1.474, 11.921], [10.084, 5.055, 5.643], [0.534, 0.724, 6.478], [10.451, 4.341, 9.637], [1.067, 7.062, 6.096], [0.166, 0.919, 11.394], [6.475, 4.006, 11.98], [8.748, 9.251, 8.228], [8.274, 3.358, 5.234], [9.363, 3.619, 7.673], [5.638, 2.512, 8.24], [2.646, 1.56, 12.583], [6.389, 10.428, 11.792], [4.362, 5.49, 12.436], [0.656, 4.642, 11.018], [4.597, 10.316, 5.675], [0.81, 0.624, 8.107], [6.348, 6.304, 8.981], [1.493, 1.756, 11.454], [3.013, 6.26, 11.904], [2.168, 0.381, 8.997], [7.698, 5.417, 8.976], [6.59, 9.605, 13.114], [2.135, 5.287, 10.946], [0.392, 7.318, 17.221], [8.627, 5.208, 14.182], [6.382, 3.898, 16.529], [2.499, 0.643, 22.119], [2.522, 9.5, 18.278], [0.78, 5.641, 18.261], [4.248, 7.042, 22.55], [4.248, 9.848, 22.491], [7.746, 9.85, 22.499], [7.749, 1.792, 22.549], [4.248, 4.599, 22.496], [7.813, 1.573, 15.049], [7.667, 3.706, 18.862], [4.434, 6.188, 19.155], [9.488, 4.646, 20.543], [4.015, 5.25, 16.952], [9.497, 7.367, 20.735], [9.497, 0.645, 22.121], [5.996, 9.894, 20.537], [3.082, 9.576, 13.237], [4.639, 1.103, 14.238], [5.913, 10.279, 18.36], [0.652, 8.604, 18.893], [2.498, 5.893, 22.123], [9.265, 3.425, 16.693], [4.413, 8.759, 18.829], [9.487, 9.894, 20.537], [9.527, 8.916, 16.91], [7.746, 4.601, 22.504], [5.997, 4.645, 20.542], [5.999, 0.644, 22.123], [4.001, 3.479, 18.873], [5.762, 4.656, 18.33], [0.986, 7.424, 15.417], [4.248, 1.79, 22.549], [0.749, 3.23, 21.023], [2.423, 2.088, 18.191], [2.782, 5.362, 18.573], [2.496, 4.641, 20.541], [5.765, 1.192, 17.025], [4.25, 8.479, 21.02], [2.499, 2.115, 20.731], [5.998, 7.366, 20.738], [2.495, 9.89, 20.536], [4.596, 7.349, 17.216], [9.635, 4.401, 18.322], [0.746, 9.849, 22.489], [0.749, 7.042, 22.549], [6.033, 8.943, 16.837], [2.891, 9.527, 16.312], [0.749, 8.478, 21.019], [3.772, 0.62, 18.485], [7.748, 3.235, 21.026], [9.624, 10.162, 18.48], [7.75, 7.043, 22.551], [4.249, 3.23, 21.023], [0.814, 3.245, 18.906], [7.514, 2.236, 16.801], [0.75, 1.79, 22.548], [9.497, 5.896, 22.126], [6.0, 2.117, 20.737], [9.069, 6.218, 17.319], [7.762, 7.829, 17.018], [5.999, 5.894, 22.127], [9.498, 2.118, 20.735], [0.747, 4.6, 22.494], [7.778, 8.803, 18.879], [2.644, 8.21, 14.682], [2.733, 2.418, 16.383], [2.498, 7.364, 20.733], [8.027, 0.812, 18.245], [7.748, 8.484, 21.023], [8.138, 4.941, 15.935], [5.993, 8.158, 14.167], [2.534, 7.352, 17.716], [6.456, 0.452, 14.508], [3.506, 9.232, 11.359], [6.411, 6.414, 17.562], [9.539, 1.595, 10.066], [7.65, 7.523, 15.018], [4.3, 3.745, 14.883], [8.361, 2.994, 10.365], [3.986, 0.789, 16.068], [0.993, 0.532, 18.19], [9.203, 2.799, 13.46]]}, "run_times": ["melt and quench of 2 cells with the learned potential PET-MAD, 64 runs (157 atoms): 1,957 to 4,808 s each on 4 vCPUs (AMD EPYC, Intel Xeon).", "r²SCAN relaxation, 126 runs (157 atoms): 85 to 944 s each on 16 vCPUs (AMD EPYC, Intel Xeon).", "HSE06 single point, 4 runs (157 atoms): 383 to 562 s each on 16 vCPUs (AMD EPYC)."]}